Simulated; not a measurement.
{"formula": "Ba4TaAs4", "space_group": "P4_2/nmc", "property": "magnetic ordering temperature, exchange couplings and magnons", "method": {"name": "r²SCAN linear response, with a classical Monte Carlo", "program": "The DFT code and UppASD 6.0.2"}, "notes": ["The spins are turned slightly, with all the electrons free to relax, and the energy is mapped on E = −Σ J e·e over pairs of unit vectors, so a positive J favours parallel spins.", "The Curie–Weiss temperature is much rougher than an ordering temperature, and can have the wrong sign where couplings compete.", "A coupling's neighbours are the number of such pairs that an atom of its first site has, on average.", "The values leave out spin–orbit coupling.", "The remaining notes are on the crystal's structure and ground state.", "r²SCAN+rVV10 can give a metal moments that are too large, or that the real one lacks, and can choose the wrong order."], "caution": "Some of these results are doubtful; see the notes after them.", "structure": {"origin_choice": 2, "cell": {"a": 9.438, "c": 6.907}, "sites": [["Ba", "8g", 0.25, 0.0299, 0.572], ["Ta", "2a", 0.75, 0.25, 0.75], ["As", "8g", 0.25, 0.5308, 0.0507]], "relaxed_in": "r²SCAN+rVV10", "starting_structure": "a calculated one from the Alexandria database"}, "values": {"curie_temperature_K": 81, "mean_field_temperature_K": 96, "curie_weiss_temperature_K": 96, "model_keeps_the_order": true, "magnon_bandwidth_meV": 61, "spin_wave_stiffness_meV_Å2": 660, "exchange_stiffness_pJ_per_m": 0.83, "mean_spins_with_what_they_induce_μB": {"Ta": 0.96}, "chief_couplings": [{"pair": "Ta–Ta", "distance_Å": 6.91, "neighbours": 2, "J_meV": 1.54}, {"pair": "Ta–Ta", "distance_Å": 7.51, "neighbours": 8, "J_meV": 1.6}, {"pair": "Ta–Ta", "distance_Å": 9.44, "neighbours": 4, "J_meV": 1.0}, {"pair": "Ta–Ta", "distance_Å": 11.7, "neighbours": 8, "J_meV": 0.37}, {"pair": "Ta–Ta", "distance_Å": 12.32, "neighbours": 8, "J_meV": 0.22}]}, "ground_state": {"method": "r²SCAN+rVV10", "program": "dft", "energy_above_hull_meV_per_atom": 56, "magnetic_order": "ferromagnetic"}, "notes_on_the_results": {"notes": ["No d or f shell in it has a moment of over 0.25 μB, so the model takes the atoms with the largest moments for its spins. Such moments needn't act as rigid spins, so its temperatures may be far off.", "In this calculation it is a metal. The moment on Ba (0.16 μB) counts as induced, and not as a spin. Induced moments are by Hirshfeld's partitioning.", "All of one atom's couplings add up to: Ta +24.8 meV. The model fades them out between 12 and 24 Å, and each sum is of the faded ones, though the chief couplings are given whole.", "In the model this order is stable against every small turn, so no spiral, canting or other order lies lower.", "Moments this small change their size as they turn, which the model leaves out, so the temperatures may be wrong by a factor of two or more.", "The magnons are from linear spin-wave theory without anisotropy. The higher magnons would be broadened by the electrons' spin flips. The model holds these small moments at a fixed size, so its magnons may be far off.", "The response is on a k-mesh of 224 points, with a smearing of 0.1 eV.", "A metal's distant couplings converge slowly. In our test on 142 metals of up to 16 atoms, by the force theorem, a k-mesh 1.5 times as fine, with the couplings faded out by 36 Å, changed the mean-field temperature by a median 1%. It changed those stiffnesses and magnon speeds that we would give as values by a median 3%, and one in ten by over 14%, and it reversed the order's stability against small turns in 9 of the metals.", "The remaining notes are on the crystal's structure and ground state.", "Another structure of this formula, one built by analogy with a form of Ba₄TiAs₄, in space group P-43n, lies 9 meV per atom below the crystal."]}, "run_times": {"this_property": ["r²SCAN single point (18 atoms, 24 k-points, spin-polarised, light settings): 38 s on 4 vCPUs (Intel Xeon).", "r²SCAN single point with exchange couplings (18 atoms, 224 k-points, spin-polarised): 8.2 min on 16 vCPUs (Intel Xeon).", "UppASD, classical Heisenberg Monte Carlo temperature scan with the model's ground state and spin waves (2 spins and 186 couplings per cell, supercells of some thousands of spins): 3.6 min on 2 vCPUs (Intel Xeon).", "Together these used 2.3 vCPU-hours."]}}